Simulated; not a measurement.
{"title": "Ordered monolayers of R–COOH (R = dodecyl) on bare monoclinic WO₃(001)", "method": "Plane-wave PAW DFT in VASP 6.6.1, at 0 K with no vibrations. rev-vdW-DF2 relaxed the structures, and r²SCAN+rVV10, optB88-vdW and BEEF-vdW are single points on those. The three vdW-DFs use VASP's recommended PAW datasets at 500 eV, and r²SCAN+rVV10 harder ones at 600 eV. The single points have real-space projectors, a dipole correction and on a metal a finer mesh of k-points than the relaxations. Smearing is Gaussian, of 0.15 eV on a metal and otherwise 0.03, and energies are extrapolated to none. At each density, rigid molecules with extended chains were packed from random starts, the learned potential PET-MAD-S with D3 relaxed and varied the best of those, and DFT relaxed the lowest few. The free molecule is the lowest of up to four conformers, with its chain extended. A second search on the potential began from the lowest arrangements of the heads and their protons that it had found with ethyl tails.", "known_errors": "This kind of calculation missed our marks against measured monolayers, each of which was compared at its measured density, or else at the one with the lowest energy per molecule. For 33 layers the change of work function was off by 0.5 to 0.6 eV (69 to 87%, by the functional), mostly too negative, which is about as poor as guessing one value. Only 8 of those were measured from a clean face, and there rev-vdW-DF2 was off by 0.4 eV (56%). The tilts of 22 were off by 23° (109%), mostly too large. The thicknesses of 13 were off by 18%, and the densities of 18 by 19%, both mostly too small. The energies are unchecked. A second, harder search of 55 random layers found a packing over 0.1 eV lower for 3 of them, by up to 0.3 eV (16%). It moved their changes of work function, which depend strongly on the packing, by about 0.14 eV (12%) on average, and by up to 1.6 eV. Finer k-points moved 16 layers' energies by at most 0.02 eV (0.3% on average). The layer is a perfect crystal with at most three molecules in its cell, on a flat face. So small a cell can space the heads unevenly, which overstates a layer's crowding. A real layer has disordered chains, domains and pinholes, and may rebuild the face, as thiolates do on Cu, Ag and Au by binding adatoms. The search started from the stated form of the head, with acidic protons free to move, so another form may be lower. No barrier to forming the layer, or to its falling apart, was calculated. The energies leave out the entropy that a gas loses on binding, and any solvent, so they don't by themselves say which density forms. ", "face": {"name": "bare monoclinic WO₃(001)", "made": "The slab was cut from the bulk crystal, with 4 layers of octahedra, of which the lowest 2 are held. Half of the outer W keep their upright O. Its back is bare and relaxed. It keeps the lattice constants of r²SCAN+rVV10, and was relaxed again in each layer's own cell.", "caveat": "The crystal's relaxed lattice is up to 2.5% from the measured one (Acta Cryst. B 25, 1420), and the slab's W planes lie 3 to 4% further apart than in that relaxed crystal."}, "molecule": {"formula": "C₁₃H₂₆O₂", "smiles": "OC(=O)CCCCCCCCCCCC", "R": "dodecyl"}, "equation": "R–COOH → RCOO* + H*", "notation": "* marks what is on the face, and a negative energy is downhill from the clean face and the gas. The H* is on one of the face's anions. A tilt is from the face's normal, and the thickness runs from the clean face's highest atom to each molecule's highest, both other than H, and is averaged over the cell's molecules. The change of work function is that of the vacuum level over the face, against that under the slab. It leaves out band bending.", "layers": [{"molecules_per_nm²": 3.69, "area_per_molecule_Å²": 27.1, "molecules_in_the_cell": 2, "k_points": "2×2", "energy_of_the_equation_per_molecule_eV": {"rev-vdW-DF2": -2.22, "r²SCAN+rVV10": -2.32, "optB88-vdW": -2.74, "BEEF-vdW": -1.65}, "energy_per_area_in_rev-vdW-DF2_eV_per_nm²": -8.2, "change_of_work_function_eV": {"rev-vdW-DF2": -1.91, "r²SCAN+rVV10": -1.96, "optB88-vdW": -1.92, "BEEF-vdW": -1.9}, "tilt_of_each_tail_degrees": [49, 49], "thickness_Å": 11.0, "gauche_bonds_within_the_cell's_tails": 0, "each_molecule's_bonds_to_the_face_Å": ["O–W 2.22", "O–W 2.24"], "packings_relaxed_with_the_potential": 461, "DFT's_other_packings_above_it_eV_per_molecule": [0.01, 0.24], "doubts": ["Some of these results are doubtful; see the notes after them."], "notes_on_the_results": {"doubts": ["Protons moved as it relaxed. In each cell the molecules have given none to the face, where by the equation they give 2. The values are of the relaxed structure."]}}, {"molecules_per_nm²": 1.84, "area_per_molecule_Å²": 54.2, "molecules_in_the_cell": 1, "k_points": "2×2", "energy_of_the_equation_per_molecule_eV": {"rev-vdW-DF2": -2.1, "r²SCAN+rVV10": -2.22, "optB88-vdW": -2.59, "BEEF-vdW": -1.6}, "energy_per_area_in_rev-vdW-DF2_eV_per_nm²": -3.9, "change_of_work_function_eV": {"rev-vdW-DF2": -1.28, "r²SCAN+rVV10": -1.3, "optB88-vdW": -1.28, "BEEF-vdW": -1.27}, "tilt_of_each_tail_degrees": [71], "thickness_Å": 5.9, "gauche_bonds_within_the_cell's_tails": 0, "each_molecule's_bonds_to_the_face_Å": ["O–W 2.17"], "packings_relaxed_with_the_potential": 240, "DFT's_other_packings_above_it_eV_per_molecule": [0.01, 0.05], "doubts": ["Some of these results are doubtful; see the notes after them."], "notes_on_the_results": {"doubts": ["Protons moved as it relaxed. In each cell the molecules have given none to the face, where by the equation they give 1. The values are of the relaxed structure."]}}], "between_the_densities": {"molecules_per_nm²_with_the_lowest_energy_per_molecule": {"rev-vdW-DF2": 3.69, "r²SCAN+rVV10": 3.69, "optB88-vdW": 3.69, "BEEF-vdW": 3.69}, "one_density_is_within_0.05_eV_of_the_lowest_in_every_method": true, "energy_of_each_added_molecule_eV": {"from 1.84 to 3.69 per nm²": {"rev-vdW-DF2": -2.3, "r²SCAN+rVV10": -2.4, "optB88-vdW": -2.9, "BEEF-vdW": -1.7}}, "note": "An added molecule's energy is a small difference between two layers, which magnifies their errors several times."}, "structure_of_one_layer": {"molecules_per_nm²": 3.69, "cell_Å": [[5.187, 5.208, 0.0], [-5.229, 5.208, 0.0], [0.0, 0.0, 54.0]], "atoms_Å": ["O -0.80 6.32 1.00 held", "O -1.10 1.44 1.01 held", "O 2.88 4.85 2.70 held", "O -2.56 7.49 2.78 held", "O -4.86 5.13 2.78 held", "W 4.05 6.33 2.66 held", "W -1.08 6.26 2.66 held", "O -2.29 4.81 2.75 held", "O 0.05 7.77 3.19 held", "W -3.74 3.76 3.41 held", "W 1.56 3.66 3.41 held", "O 0.37 5.11 3.17 held", "O 2.63 7.51 3.17 held", "O 0.11 2.53 3.24 held", "O 4.07 5.95 4.96 held", "O -1.42 6.23 4.98 held", "O 1.92 3.69 5.10 held", "O -3.69 4.07 5.10 held", "O 0.40 7.39 6.67 held", "O -2.21 2.54 6.73 held", "O 0.05 4.71 6.72 held", "W -1.01 6.20 6.66 held", "W -1.07 1.10 6.66 held", "O 0.46 2.13 6.73 held", "O 2.63 5.15 7.22 held", "W 1.60 3.62 7.29 held", "W -3.71 3.69 7.29 held", "O -0.02 9.96 7.22 held", "O -2.19 7.70 7.23 held", "O -2.53 5.11 7.28 held", "O -0.68 6.24 8.86 held", "O -0.98 1.37 8.87 held", "O 1.51 8.45 9.00", "O 1.20 3.58 9.01", "O 3.13 4.65 10.55", "O -2.56 7.25 10.65", "O -4.63 5.12 10.64", "W 4.23 6.15 10.59", "W -1.03 6.17 10.59", "O -2.03 4.60 10.63", "O 0.02 7.74 11.13", "W 1.59 8.75 11.17", "W 1.59 3.59 11.16", "O 0.56 5.15 11.10", "O 2.68 7.23 11.12", "O 0.09 2.49 11.20", "O 4.23 5.77 12.77", "O -1.30 6.07 12.78", "O 2.01 3.59 12.88", "O -3.53 3.90 12.90", "O 0.61 7.18 14.46", "O -1.97 2.45 14.56", "O 0.14 4.53 14.61", "W -0.92 6.09 14.50", "W 4.29 6.13 14.50", "O 0.68 1.93 14.54", "O 2.73 5.08 15.02", "W 1.73 3.51 15.07", "W 1.65 8.71 15.08", "O 0.09 9.77 15.04", "O -1.96 7.64 14.97", "O -2.44 5.03 15.10", "O 1.67 8.29 16.79", "O 1.45 3.39 16.81", "O -0.55 6.17 16.68", "C -0.14 5.80 17.80", "O 0.79 6.49 18.43", "C -0.70 4.61 18.53", "C -1.66 5.00 19.67", "C -2.27 3.74 20.27", "C -3.26 4.01 21.40", "C -3.92 2.73 21.93", "C -4.90 2.98 23.07", "C -5.58 1.71 23.57", "C -6.55 1.95 24.73", "C -7.24 0.67 25.21", "C -8.21 0.88 26.37", "C -8.85 -0.41 26.86", "C -9.82 -0.21 28.02", "H -1.21 3.98 17.80", "H 0.15 4.05 18.96", "H -1.12 5.58 20.44", "H -2.46 5.65 19.27", "H -1.46 3.07 20.64", "H -2.78 3.17 19.47", "H -4.04 4.71 21.05", "H -2.74 4.53 22.23", "H -4.44 2.22 21.10", "H -3.13 2.03 22.27", "H -5.67 3.71 22.75", "H -4.37 3.47 23.91", "H -4.81 0.98 23.89", "H -6.12 1.23 22.73", "H -6.02 2.42 25.57", "H -7.32 2.68 24.42", "H -6.46 -0.06 25.51", "H -7.78 0.21 24.36", "H -7.67 1.37 27.21", "H -9.00 1.60 26.07", "H -9.37 -0.90 26.01", "H -8.05 -1.12 27.16", "H -10.28 -1.16 28.33", "H -10.64 0.48 27.73", "H -9.32 0.22 28.89", "O -0.81 1.27 16.71", "C -0.23 0.76 17.69", "O 0.79 1.38 18.26", "C -0.66 -0.50 18.35", "C -1.55 -0.20 19.57", "C -2.15 -1.47 20.16", "C -3.13 -1.20 21.31", "C -3.81 -2.46 21.83", "C -4.79 -2.19 22.97", "C -5.49 -3.46 23.47", "C -6.46 -3.21 24.63", "C -7.15 -4.48 25.12", "C -8.12 -4.25 26.28", "C -8.80 -5.53 26.76", "C -9.77 -5.29 27.92", "H -1.23 -1.10 17.61", "H 0.23 -1.07 18.66", "H -0.96 0.34 20.34", "H -2.37 0.48 19.27", "H -1.34 -2.14 20.52", "H -2.67 -2.02 19.36", "H -3.90 -0.48 20.96", "H -2.60 -0.69 22.14", "H -4.34 -2.96 20.99", "H -3.04 -3.18 22.17", "H -5.55 -1.46 22.64", "H -4.26 -1.71 23.81", "H -4.73 -4.20 23.79", "H -6.04 -3.93 22.63", "H -5.92 -2.74 25.47", "H -7.22 -2.47 24.31", "H -6.38 -5.22 25.42", "H -7.70 -4.94 24.27", "H -7.57 -3.78 27.12", "H -8.89 -3.51 25.98", "H -9.34 -5.99 25.92", "H -8.02 -6.26 27.06", "H -10.27 -6.23 28.23", "H -10.55 -4.57 27.64", "H -9.24 -4.89 28.80", "H 1.14 7.23 17.80", "H 1.04 2.22 17.70"]}, "run_times": ["rev-vdW-DF2 relaxation of a molecule in VASP, with the learned potential PET-MAD-S choosing the steps, 2 runs (41 atoms): 335 to 336 s each on 32 vCPUs (AMD EPYC).", "single points of a molecule in VASP, in rev-vdW-DF2, optB88-vdW, BEEF-vdW (41 atoms): 373 s on 32 vCPUs (AMD EPYC).", "single points of a molecule in VASP, in r²SCAN+rVV10 (41 atoms): 443 s on 32 vCPUs (AMD EPYC).", "search over packings with the learned potential PET-MAD-S and D3, 6 runs (86 to 146 atoms): 781 to 2,890 s each on 32 vCPUs (AMD EPYC, Intel Xeon).", "rev-vdW-DF2 relaxation in VASP, with the learned potential PET-MAD-S choosing the steps, 9 runs (64 to 146 atoms): 1,028 to 9,976 s each on 32 vCPUs (AMD EPYC, Intel Xeon).", "single points in VASP, in rev-vdW-DF2, optB88-vdW, BEEF-vdW, 3 runs (64 to 146 atoms): 714 to 1,232 s each on 32 vCPUs (AMD EPYC).", "single points in VASP, in r²SCAN+rVV10, 3 runs (64 to 146 atoms): 1,046 to 1,521 s each on 32 vCPUs (AMD EPYC, Intel Xeon).", "single points in VASP, in rev-vdW-DF2, with spin, 2 runs (105 to 146 atoms): 674 to 696 s each on 32 vCPUs (Intel Xeon).", "search over packings with the learned potential PET-MAD-S and D3, 6 runs (75 to 105 atoms): 401 to 721 s each on 16 vCPUs (AMD EPYC, Intel Xeon)."]}